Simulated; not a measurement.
{"formula": "LaTiNbO6", "space_group": "Pna2_1", "property": "effective masses", "method": {"name": "r²SCAN without spin–orbit coupling or phonons, as the bare bands' conductivity masses, averaged over each edge's carriers at 300 K", "program": "The DFT code and BoltzTraP2 26.3.1", "known_error": "We have no test on bands as narrow as its holes', whose masses depend strongly on the functional, and whose real carriers often hop as small polarons, while in our tests the electrons' masses of 12 semiconductors were 8% off HSE06's."}, "notes": ["A carrier's mass is the harmonic mean over directions.", "The distance to the next band is the least at one k-point, among the states within 0.1 eV of the edge.", "Coordinates of k are in the reciprocal axes of the conventional cell.", "The remaining notes are on the crystal's structure and ground state.", "In a wide-gap oxide of Ti, V, Nb, Ta, Mo or W, the gap in r²SCAN is typically 0 to 15% below the measured edge of absorption, by our tests."], "values": {"electron_mass_mₑ": 2.8, "electron_masses_by_direction_mₑ": {"along c": 1.4, "along a": 3.1, "along b": 19}, "electron_density_of_states_mass_mₑ": 4.5, "effective_density_of_conduction_states_at_300_K_per_cm3": 2.4e+20, "conduction_bottom_at": "Γ", "distance_to_the_next_conduction_band_eV": 0.0, "hole_mass_mₑ": 4.0, "hole_masses_by_direction_mₑ": {"along c": 2.4, "along a": 4.5, "along b": 8.9}, "hole_density_of_states_mass_mₑ": 7.8, "effective_density_of_valence_states_at_300_K_per_cm3": 5.5e+20, "valence_top_at": "near k = (0, 0.13, 0)", "distance_to_the_next_valence_band_eV": 0.0}, "structure": {"cell": {"a": 10.986, "b": 5.453, "c": 7.567}, "sites": [["La", "4a", 0.0407, 0.0421, 0], ["Ti", "4a", 0.141, 0.5328, 0.2619], ["Nb", "4a", 0.1476, 0.5346, 0.7484], ["O", "4a", 0.0267, 0.2734, 0.7136], ["O", "4a", 0.0275, 0.2716, 0.2847], ["O", "4a", 0.1244, 0.6482, 0.4966], ["O", "4a", 0.1442, 0.4599, -0.0014], ["O", "4a", 0.2091, 0.8662, 0.194], ["O", "4a", 0.212, 0.8715, 0.8015]], "relaxed_in": "r²SCAN", "starting_structure": "a calculated one from the Materials Project"}, "ground_state": {"method": "r²SCAN", "program": "dft", "energy_above_hull_meV_per_atom": 0, "magnetic_order": "none"}, "notes_on_the_results": {"notes": ["The conduction band comes within 0.02 eV of its bottom at a point near k = (0, 0.13, 0) too."]}, "run_times": {"this_property": ["r²SCAN single point with band energies, 6 runs (36 atoms, 24 k-points): from 16 s (bands at 30 k-points) to 3.6 min (bands at 320 k-points) on 16 vCPUs, summing to 11 min.", "r²SCAN single point with band energies (36 atoms, 24 k-points, bands at 2 k-points): 22 s on 4 vCPUs (AMD EPYC).", "BoltzTraP2, band interpolation and Boltzmann transport (36 atoms, 16 bands, 483 irreducible k-points): 34 s on 4 vCPUs (Intel Xeon).", "Together these used 3.1 vCPU-hours."]}}